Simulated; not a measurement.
{"material": "amorphous SiO₂/largely crystalline HfO₂ with an oxide layer of 50% Ca and 50% U", "family": "dipole layers between amorphous silica and largely crystalline hafnia", "design": {"dopant": "U", "codopant": "Ca", "share": 50}, "added_cations_1e14_per_cm2": {"Ca": 3.63, "U": 3.63}, "method": "Learned potentials made this structure. NEP89 quenched the two films, and PET-MAD relaxed them, and then, with every mass set to 25 u, melted the middle of the stack at 5000 K, held it at 3200 K for 4.5 ps, cooled it to 1400 K in 9 ps and then to 100 K, and relaxed it. r²SCAN at 500 eV (PAW, Γ point, dipole correction) then relaxed it for up to 12 steps, towards 0.12 eV/Å. Atoms tagged 0 stayed where the potentials put them, and those tagged 2 moved as one body. The undoped stacks' and crystalline oxides' values were calculated beforehand in the DFT code, with the same PAW files. A threshold shift is the vacuum step of a blank, which is the same stack with a layer of HfO₂, less this stack's.", "check_against_measurements": "This method missed its check: for six elements, differences between mean shifts were 0.32 V off, where 0.25 was allowed and predicting no change gives 0.44. That supports a large change's direction, and not its size. The other quantities are unchecked. No measured shift was compared for Ca. No measured shift was compared for U.", "limits": "There is no silicon channel, gate metal or fixed charge, and the layer was put at the interface by hand. The potentials have no explicit long-range electrostatics. PET-MAD's energies favour large dipoles more than r²SCAN's do, so it probably exaggerates differences between layers. The slab's free faces can set its gap. The melt's height is fixed by an assumed volume for each oxide, which the added thickness mostly repeats.", "note": "This is one small glass. Its step scatters from glass to glass by 0.6 to 1.2 V, depending on the layer, so only the mean of many is a prediction. A state's shares are as the DFT code divides it among the atoms, and another division would give other shares.", "zero_of_the_shifts": "The blank only adds HfO₂ to HfO₂, which should shift nothing, yet its vacuum step lies 0.26 ± 0.05 V from that of the stack with no layer, for an unknown cause. So the zero of these shifts is unsure by about that much, and those from the blank were mostly more negative than the measured ones.", "threshold_shift_of_all_cells_V": {"mean": -0.321, "standard_error": 0.074, "cells": 124, "mean_from_the_stack_with_no_layer": -0.041}, "r2SCAN": {"vacuum_step_hafnia_less_silica_eV": -0.889, "slab_gap_eV": 1.481, "highest_filled_state_shares": {"O": 0.94, "Si": 0.0, "Hf": 0.05, "Ca": 0.0, "U": 0.0}, "lowest_empty_state_shares": {"O": 0.12, "Si": 0.0, "Hf": 0.01, "Ca": 0.0, "U": 0.87}, "threshold_shift_V": -0.786, "largest_force_left_eV_per_angstrom": 0.115, "dopants": {"Ca": {"effective_coordination_number": 4.64, "oxygen_bond_angstrom": 2.36, "share_of_its_oxygens_on_Si": 0.31, "share_of_its_oxygens_on_Hf": 0.56}, "U": {"effective_coordination_number": 4.31, "oxygen_bond_angstrom": 2.007, "share_of_its_oxygens_on_Si": 0.06, "share_of_its_oxygens_on_Hf": 0.67}}, "Si_O_Si_bridges": 45, "oxygens_on_one_Si": 7, "O_O_bonds": 0}, "structure_from_the_learned_potentials": {"cell_angstrom": [10.5, 10.5, 30.0], "elements": "O O O Si O O O Si Si Si O O O O Si O O O O O O O O O O Si Si O O O Si Si O Si O O Si O O O Si Si Si O Si O O Si O O O O O O O O Si O Si O O Si Si O Si O Si Si O Si O O O Hf O O Hf O O Hf O O O Hf O O Hf Hf Hf O O Hf Hf O O O Hf Hf O O O O O O O Hf O Hf Hf Hf O O O O O O O Hf O O Hf O O Hf O Hf O O O Hf Hf O Hf O O O O O O O O Hf Hf O O Ca O O O O O Ca O O U O Ca O U O O O O Ca O O U U", "tags": "100111011010110110000010100110101110001000001010011100100010110000110111221221111112122221112211212222122111121212221111221121111111212112222121111111111111111111111111", "positions_angstrom": [[7.077, 1.406, 11.739], [8.244, 7.063, 5.368], [1.873, 1.411, 7.187], [1.62, 2.742, 11.77], [0.524, 8.873, 13.832], [2.214, 6.263, 10.422], [1.326, 9.439, 7.456], [7.624, 5.685, 11.348], [10.082, 2.736, 9.802], [7.905, 9.722, 8.663], [3.358, 3.655, 14.509], [9.821, 8.393, 6.646], [3.978, 0.762, 14.41], [1.104, 3.005, 10.256], [4.308, 3.884, 6.576], [0.635, 1.26, 18.253], [5.898, 3.004, 10.143], [9.495, 9.501, 8.993], [7.973, 9.884, 5.452], [5.726, 4.216, 5.853], [7.394, 2.097, 5.72], [3.8, 10.243, 7.681], [7.558, 4.088, 11.831], [7.485, 3.846, 7.769], [7.468, 5.784, 9.688], [7.238, 3.66, 6.156], [0.405, 1.994, 6.936], [8.792, 9.974, 11.91], [5.331, 2.678, 15.617], [1.698, 5.361, 7.923], [5.249, 6.257, 13.179], [2.68, 9.256, 8.304], [3.741, 4.169, 10.613], [2.327, 10.423, 11.383], [9.429, 1.666, 10.81], [7.784, 0.582, 7.782], [1.443, 4.853, 6.392], [3.001, 4.612, 5.882], [2.698, 1.514, 11.629], [8.394, 4.509, 5.378], [8.338, 4.94, 8.627], [3.43, 1.327, 7.576], [1.965, 6.646, 8.862], [0.536, 7.417, 8.919], [7.213, 10.308, 11.598], [4.382, 4.26, 8.18], [9.352, 4.154, 9.623], [0.031, 8.687, 8.049], [7.431, 8.528, 7.624], [2.433, 9.784, 9.849], [0.708, 10.362, 11.684], [6.194, 9.679, 12.663], [0.649, 3.451, 6.299], [0.347, 5.81, 5.589], [7.046, 9.804, 10.025], [4.195, 2.248, 6.489], [9.213, 5.822, 5.904], [9.158, 5.789, 7.531], [5.011, 3.561, 14.288], [9.852, 1.128, 6.056], [3.758, 6.062, 12.549], [9.899, 0.811, 12.179], [8.248, 0.815, 6.228], [3.086, 7.684, 8.243], [8.273, 8.459, 6.209], [10.147, 2.132, 8.331], [2.918, 5.228, 11.476], [4.47, 3.309, 9.488], [3.798, 1.894, 9.048], [6.485, 2.883, 11.658], [3.197, 9.481, 12.342], [6.229, 6.321, 11.907], [9.227, 1.009, 22.357], [5.304, 9.846, 23.057], [3.788, 9.759, 19.452], [4.03, 2.703, 24.255], [5.503, 6.166, 22.745], [3.964, 7.613, 18.189], [9.487, 7.934, 21.828], [8.881, 3.633, 19.996], [9.318, 0.876, 13.776], [2.349, 7.764, 20.428], [5.757, 9.596, 15.809], [2.923, 7.729, 24.001], [3.962, 5.727, 16.399], [1.135, 4.379, 22.562], [5.397, 2.633, 22.715], [7.857, 0.966, 23.893], [0.466, 6.376, 22.545], [7.968, 1.952, 19.476], [1.358, 1.399, 15.158], [3.278, 1.903, 15.807], [2.683, 4.382, 23.864], [3.484, 9.684, 24.45], [8.978, 3.858, 22.065], [7.21, 6.912, 21.723], [0.065, 2.577, 22.822], [2.274, 0.448, 19.266], [6.102, 8.115, 23.546], [6.952, 5.954, 24.242], [3.889, 4.286, 22.219], [6.417, 4.352, 22.338], [5.65, 5.038, 14.186], [8.817, 9.488, 23.855], [1.229, 8.324, 23.092], [5.464, 6.09, 17.654], [9.941, 3.906, 18.263], [4.535, 9.484, 13.845], [4.211, 4.072, 20.09], [8.078, 7.588, 23.416], [7.06, 6.337, 16.555], [9.226, 2.636, 24.374], [0.58, 10.104, 20.363], [1.552, 2.712, 24.427], [1.653, 6.138, 24.306], [1.207, 0.72, 22.886], [5.77, 9.434, 21.059], [8.081, 7.334, 19.964], [5.344, 4.35, 18.519], [4.819, 6.014, 20.619], [10.314, 9.816, 22.293], [3.957, 7.756, 22.343], [9.696, 7.888, 18.805], [1.248, 3.303, 18.822], [6.241, 0.023, 24.632], [2.329, 4.998, 15.705], [1.937, 4.243, 12.316], [3.077, 8.898, 15.593], [8.206, 9.757, 19.884], [4.587, 8.006, 20.236], [6.489, 0.715, 20.056], [8.905, 10.45, 16.923], [7.989, 4.28, 23.74], [5.323, 7.567, 14.079], [6.52, 0.905, 22.328], [2.449, 4.902, 19.338], [0.278, 4.164, 15.389], [6.751, 2.719, 24.223], [9.382, 6.012, 23.752], [3.907, 0.907, 22.379], [4.108, 5.994, 24.264], [4.428, 9.489, 17.336], [2.782, 1.103, 24.025], [5.402, 2.427, 20.598], [8.862, 6.506, 11.888], [7.362, 8.039, 15.177], [2.836, 2.274, 19.724], [0.4, 2.221, 12.705], [2.267, 3.342, 17.003], [9.71, 7.652, 15.813], [0.2, 2.818, 20.565], [6.884, 1.184, 16.436], [5.868, 0.254, 18.236], [3.232, 0.619, 17.361], [9.796, 10.05, 18.6], [1.692, 6.552, 14.652], [9.148, 5.482, 16.837], [0.332, 6.079, 20.522], [1.068, 8.282, 15.543], [8.149, 5.456, 19.422], [1.078, 6.201, 17.261], [1.246, 9.106, 17.912], [5.359, 2.921, 12.835], [10.235, 8.144, 11.762], [6.317, 7.634, 19.033], [8.406, 2.832, 15.56], [10.145, 2.294, 15.063], [1.48, 6.959, 19.004]]}, "structure_after_r2SCAN": {"cell_angstrom": [10.5, 10.5, 30.0], "elements": "O O O Si O O O Si Si Si O O O O Si O O O O O O O O O O Si Si O O O Si Si O Si O O Si O O O Si Si Si O Si O O Si O O O O O O O O Si O Si O O Si Si O Si O Si Si O Si O O O Hf O O Hf O O Hf O O O Hf O O Hf Hf Hf O O Hf Hf O O O Hf Hf O O O O O O O Hf O Hf Hf Hf O O O O O O O Hf O O Hf O O Hf O Hf O O O Hf Hf O Hf O O O O O O O O Hf Hf O O Ca O O O O O Ca O O U O Ca O U O O O O Ca O O U U", "tags": "100111011010110110000010100110101110001000001010011100100010110000110111221221111112122221112211212222122111121212221111221121111111212112222121111111111111111111111111", "positions_angstrom": [[7.1, 1.355, 11.664], [8.244, 7.063, 5.368], [1.873, 1.411, 7.187], [1.621, 2.722, 11.773], [0.559, 8.79, 13.58], [2.205, 6.251, 10.415], [1.326, 9.439, 7.456], [7.624, 5.673, 11.32], [10.092, 2.74, 9.799], [7.905, 9.722, 8.663], [3.421, 3.53, 14.29], [9.821, 8.393, 6.646], [4.111, 0.688, 14.256], [1.116, 2.986, 10.256], [4.308, 3.884, 6.576], [0.824, 1.216, 18.02], [5.944, 3.002, 10.051], [9.495, 9.501, 8.993], [7.973, 9.884, 5.452], [5.726, 4.216, 5.853], [7.394, 2.097, 5.72], [3.8, 10.243, 7.681], [7.6, 4.065, 11.757], [7.485, 3.846, 7.769], [7.499, 5.823, 9.669], [7.238, 3.66, 6.156], [0.405, 1.994, 6.936], [8.845, 9.95, 11.853], [5.402, 2.614, 15.469], [1.698, 5.361, 7.923], [5.257, 6.179, 13.101], [2.68, 9.256, 8.304], [3.756, 4.145, 10.618], [2.337, 10.429, 11.352], [9.438, 1.688, 10.822], [7.784, 0.582, 7.782], [1.443, 4.853, 6.392], [3.001, 4.612, 5.882], [2.72, 1.51, 11.627], [8.394, 4.509, 5.378], [8.338, 4.94, 8.627], [3.43, 1.327, 7.576], [1.965, 6.646, 8.862], [0.536, 7.417, 8.919], [7.269, 10.263, 11.563], [4.382, 4.26, 8.18], [9.371, 4.167, 9.615], [0.031, 8.687, 8.049], [7.431, 8.528, 7.624], [2.421, 9.793, 9.827], [0.724, 10.369, 11.63], [6.313, 9.575, 12.645], [0.649, 3.451, 6.299], [0.347, 5.81, 5.589], [7.036, 9.755, 10.011], [4.195, 2.248, 6.489], [9.213, 5.822, 5.904], [9.158, 5.789, 7.531], [5.075, 3.476, 14.137], [9.852, 1.128, 6.056], [3.744, 6.014, 12.539], [9.922, 0.807, 12.17], [8.248, 0.815, 6.228], [3.086, 7.684, 8.243], [8.273, 8.459, 6.209], [10.147, 2.132, 8.331], [2.903, 5.2, 11.453], [4.481, 3.302, 9.476], [3.798, 1.894, 9.048], [6.549, 2.846, 11.55], [3.224, 9.445, 12.254], [6.179, 6.255, 11.793], [9.438, 0.943, 22.042], [5.514, 9.779, 22.743], [3.93, 9.681, 19.226], [4.24, 2.637, 23.941], [5.713, 6.1, 22.43], [4.029, 7.522, 17.935], [9.709, 7.862, 21.502], [9.049, 3.602, 19.696], [9.306, 0.87, 13.751], [2.493, 7.641, 20.184], [5.896, 9.503, 15.619], [3.134, 7.662, 23.687], [3.991, 5.649, 16.086], [1.346, 4.313, 22.248], [5.607, 2.566, 22.4], [8.067, 0.9, 23.578], [0.676, 6.309, 22.23], [8.154, 1.925, 19.196], [1.429, 1.175, 15.049], [3.353, 1.817, 15.618], [2.893, 4.316, 23.55], [3.694, 9.617, 24.136], [9.184, 3.808, 21.748], [7.418, 6.854, 21.395], [0.275, 2.511, 22.507], [2.488, 0.451, 19.067], [6.313, 8.048, 23.232], [7.162, 5.887, 23.928], [4.1, 4.22, 21.905], [6.628, 4.285, 22.023], [5.714, 4.947, 14.056], [9.028, 9.421, 23.541], [1.439, 8.257, 22.778], [5.552, 6.041, 17.269], [10.119, 3.838, 17.965], [4.58, 9.387, 13.726], [4.437, 4.025, 19.783], [8.288, 7.521, 23.102], [7.169, 6.305, 16.214], [9.436, 2.57, 24.06], [0.783, 10.031, 20.058], [1.762, 2.646, 24.112], [1.864, 6.071, 23.991], [1.418, 0.654, 22.572], [5.988, 9.347, 20.736], [8.187, 7.31, 19.624], [5.508, 4.326, 18.168], [5.044, 5.949, 20.316], [10.525, 9.75, 21.979], [4.167, 7.69, 22.029], [9.871, 7.832, 18.525], [1.416, 3.294, 18.591], [6.451, -0.043, 24.318], [2.351, 4.919, 15.394], [1.9, 4.245, 12.29], [3.19, 8.823, 15.377], [8.396, 9.731, 19.513], [4.758, 7.926, 19.96], [6.69, 0.671, 19.769], [9.173, 10.594, 16.623], [8.2, 4.213, 23.426], [5.371, 7.48, 13.998], [6.731, 0.838, 22.014], [2.664, 4.888, 18.999], [0.343, 4.058, 15.108], [6.961, 2.652, 23.908], [9.592, 5.946, 23.438], [4.117, 0.84, 22.064], [4.318, 5.928, 23.949], [4.573, 9.417, 17.126], [2.993, 1.036, 23.711], [5.61, 2.382, 20.275], [8.799, 6.542, 11.938], [7.503, 7.999, 14.79], [3.047, 2.281, 19.454], [0.433, 2.18, 12.734], [2.291, 3.271, 16.713], [9.798, 7.679, 15.6], [0.378, 2.759, 20.274], [6.99, 1.087, 16.14], [6.0, 0.218, 17.981], [3.376, 0.548, 17.167], [10.035, 9.968, 18.294], [1.719, 6.53, 14.395], [9.222, 5.399, 16.546], [0.526, 5.954, 20.161], [1.154, 8.246, 15.28], [8.335, 5.437, 19.084], [1.202, 6.18, 16.953], [1.384, 9.065, 17.606], [5.4, 2.854, 12.69], [10.244, 8.115, 11.541], [6.425, 7.603, 18.653], [8.553, 2.818, 15.571], [10.246, 2.125, 15.173], [1.665, 6.87, 18.719]]}, "run_times": ["melt and quench of 2 cells with the learned potential PET-MAD, 64 runs (168 atoms): 3,967 to 7,503 s each on 4 vCPUs (AMD EPYC).", "r²SCAN relaxation, 128 runs (168 atoms): 435 to 2,648 s each on 16 vCPUs (AMD EPYC, Intel Xeon).", "HSE06 single point, 4 runs (168 atoms): 721 to 2,052 s each on 16 vCPUs (AMD EPYC, Intel Xeon)."]}